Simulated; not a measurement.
{"formula": "NaBaPdH3", "space_group": "P6_3/mmc", "property": "Seebeck coefficient against doping and temperature", "of": {"carriers": "holes"}, "method": {"name": "Boltzmann equation at a constant relaxation time, on HSE06's bands with spin–orbit coupling, as our own script fitted them to its levels and r²SCAN's", "program": "The DFT code and BoltzTraP2 26.3.1", "known_error": "In our only tests with gaps over 1 eV in r²SCAN, on three oxides and TiCoSb, whose gaps reach 2.2 eV, it fell short of all 14 measured coefficients, typically by a third."}, "notes": ["BoltzTraP2 interpolated the bands from 357 k-points that symmetry leaves distinct, and misses further points near the edges by about 3 meV.", "Each mass is that of one parabolic band with as many holes and the same conductivity or Seebeck coefficient.", "The values without an axis are for grains of all orientations side by side.", "While one sign of carrier conducts, the coefficient depends on how the relaxation time changes with energy, and not on its length. The second set of values has scattering in proportion to the density of states, which in doped crystals missed measurements by more, nearly always falling short, and sometimes had the wrong sign.", "The highest power factor is sought among the dopings of 10¹⁷ to 10²¹ per cm³ that give the coefficient the carriers' own sign, and leave the Fermi level within 0.5 eV of the gap.", "Doping only moves the Fermi level in the static crystal's bands, which is crude at 10²¹ per cm³. Phonon drag and polarons are left out, and whether the crystal can be so doped or so heated isn't calculated.", "The remaining notes are on the crystal's structure and ground state.", "The gap in r²SCAN is typically 20 to 30% too narrow, by our tests."], "values": {"net_doping_per_cm3": [1e+18, 1e+19, 1e+20, 1e+21], "seebeck_coefficient_microvolt_per_K": {"300 K": [559, 362, 176, 48], "600 K": [648, 450, 255, 88], "900 K": [696, 498, 301, 119]}, "seebeck_coefficient_with_scattering_by_density_of_states_microvolt_per_K": {"300 K": [505, 309, 131, 15], "600 K": [592, 394, 202, 38], "900 K": [640, 442, 246, 66]}, "seebeck_coefficient_by_axis_microvolt_per_K": {"a": {"300 K": [558, 361, 175, 46], "600 K": [644, 446, 252, 81], "900 K": [690, 491, 295, 109]}, "c": {"300 K": [561, 364, 178, 58], "600 K": [658, 461, 268, 109], "900 K": [716, 518, 322, 145]}}, "conductivity_over_relaxation_time_1e18_per_ohm_m_s": {"300 K": [0.036, 0.36, 3.5, 28], "600 K": [0.032, 0.32, 3.1, 25], "900 K": [0.027, 0.27, 2.7, 22]}, "conductivity_over_relaxation_time_by_axis_1e18_per_ohm_m_s": {"a": {"300 K": [0.042, 0.42, 4.1, 33], "600 K": [0.037, 0.37, 3.7, 29], "900 K": [0.031, 0.31, 3.0, 24]}, "c": {"300 K": [0.023, 0.23, 2.2, 20], "600 K": [0.021, 0.21, 2.1, 19], "900 K": [0.02, 0.2, 1.9, 18]}}, "fermi_level_below_the_valence_band_top_eV": {"300 K": [-0.1, -0.04, 0.03, 0.19], "600 K": [-0.26, -0.14, -0.02, 0.17], "900 K": [-0.45, -0.27, -0.09, 0.15]}, "conductivity_mass_in_electron_masses": {"300 K": [0.79, 0.79, 0.81, 0.99], "600 K": [0.88, 0.88, 0.9, 1.1], "900 K": [1.0, 1.0, 1.1, 1.3]}, "seebeck_mass_in_electron_masses": {"300 K": [1.7, 1.7, 1.7, 1.6], "600 K": [1.6, 1.6, 1.6, 1.5], "900 K": [1.6, 1.6, 1.6, 1.5]}, "highest_power_factor_over_relaxation_time_1e10_W_per_m_K2_s": {"300 K": 11, "600 K": 26, "900 K": 36}, "doping_at_that_power_factor_per_cm3": {"300 K": 2e+20, "600 K": 3e+20, "900 K": 5e+20}, "seebeck_coefficient_at_that_power_factor_microvolt_per_K": {"300 K": 138, "600 K": 160, "900 K": 173}, "gap_of_these_bands_eV": 2.35}, "structure": {"cell": {"a": 6.066, "c": 6.055}, "sites": [["Na", "2a", 0, 0, 0], ["Ba", "2c", "1/3", "2/3", 0.25], ["Pd", "2d", "1/3", "2/3", 0.75], ["H", "6h", 0.8312, 0.6624, 0.25]], "relaxed_in": "r²SCAN", "starting_structure": "a calculated one from the Materials Project"}, "ground_state": {"method": "r²SCAN", "program": "dft", "energy_above_hull_meV_per_atom": 0, "magnetic_order": "none"}, "notes_on_the_results": {"notes": ["The bands are r²SCAN's, corrected by a fit to HSE06's own levels at 45 k-points. Near the edges the fit misses a point that is left out of it by about 2 meV, on average.", "The bands have a gap of 2.35 eV, against a gap of 1.84 eV in r²SCAN with spin–orbit coupling.", "Within 0.3 eV of their top, the valence bands have maxima at M (3 valleys). Valleys with a barrier of under 15 meV between them count as one."]}, "run_times": {"this_property": ["r²SCAN+SOC single point with band energies, 5 runs (12 atoms, 4×4×4 k-mesh): from 6 s (bands at 28 k-points) to 16 s (bands at 141 k-points) on 16 vCPUs (AMD EPYC), summing to 58 s.", "r²SCAN+SOC single point with band energies, 3 runs (12 atoms, 4×4×4 k-mesh): from 15 s (bands at 4 k-points) to 23 s (bands at 5 k-points) on 4 vCPUs (Intel Xeon), summing to 61 s.", "Gaussian-process model of a hybrid's correction to the bands, 3 runs: 2 s each on 4 vCPUs (Intel Xeon), summing to 6 s.", "HSE06+SOC single point with band energies, 2 runs (12 atoms, 3×3×3 k-mesh, light settings): 66 s (bands at 17 k-points) and 90 s (bands at 22 k-points) on 16 vCPUs (AMD EPYC).", "BoltzTraP2, band interpolation and Boltzmann transport (12 atoms, 6 bands, 357 irreducible k-points): 16 s on 4 vCPUs (AMD EPYC).", "BoltzTraP2, band interpolation and search for valleys (12 atoms, 6 bands, 357 irreducible k-points): 13 s on 4 vCPUs (AMD EPYC).", "Together these used 63 vCPU-minutes."]}}